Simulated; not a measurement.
{"formula": "AuSn4SeS2", "space_group": "P2/m", "property": "relaxed structure and formation energy", "method": {"name": "r²SCAN", "program": "dft", "known_error": "On compounds other than oxides and halides in our tests, it missed measured formation enthalpies by 0.06 eV per atom and volumes by 1.6% on average. Its competing phases and elements may have used any of our builds. Put on one zero, their energies agreed within 0.13 meV per atom in nine of ten, but about one magnetic run in fifty ended in another state."}, "notes": ["A learned potential took the relaxation's first steps, and DFT finished it. No distortion of lower symmetry was looked for, except any that an order of spins or orbitals brings, so the crystal may be unstable against one.", "The values with spin–orbit coupling rest on a further run, with no atom moved. All the others leave it out.", "The hull is built from a list of measured and predicted phases of these elements, in the same method. Most of those were relaxed by a learned potential and then loosely by DFT, which in a few left the potential's cell as it was.", "In our tests the cohesive energies of 22 transition metals missed by 0.4 eV per atom on average, and a compound carries its elements' errors in proportion.", "The states at the Fermi level are averaged over about 0.1 eV.", "A label such as Sn1 counts that element's sites, in the structure's order.", "The formation energy is relative to fcc Au, grey Sn, trigonal Se and orthorhombic S₈.", "Our list of phases has no other structure of this formula, so none was compared."], "values": {"formation_energy_eV_per_atom": -0.277, "energy_above_hull_meV_per_atom": 113, "cohesive_energy_eV_per_atom": 3.39, "band_gap_eV": 0.0, "states_at_fermi_level_per_eV_per_atom": 0.29, "unenhanced_sommerfeld_coefficient_mJ_per_K2_per_mol_of_atoms": 0.68, "density_g_per_cm3": 6.97, "volume_Å3_per_atom": 24.25, "magnetic_order": "none", "formation_energy_with_spin_orbit_eV_per_atom": -0.272, "band_gap_with_spin_orbit_eV": 0.0, "states_at_fermi_level_with_spin_orbit_per_eV_per_atom": 0.27, "dimensions_of_bonding": 3, "is_polar": false, "nearest_neighbours_Å": {"Au–Sn": 2.83, "Sn–S": 2.84, "Sn–Se": 2.94}, "neighbours": {"Au": "6 Sn (2 at 2.83 and 4 at 2.85 Å) [octahedron]", "Sn1": "1 Au at 2.83 Å, 3 S (2 at 2.86 and 1 at 2.96 Å) and 2 Se at 2.94 Å", "Sn2": "3 S (1 at 2.84 and 2 at 2.94 Å), 2 Au at 2.85 Å and 1 Se at 2.95 Å [SnS₃Se, with angles of 85, 88, 90 and 177°]", "Se": "6 Sn (4 at 2.94 and 2 at 2.95 Å)", "S1": "6 Sn (2 at 2.84 and 4 at 2.86 Å)", "S2": "6 Sn (4 at 2.94 and 2 at 2.96 Å)"}, "shortest_distances_of_other_pairs_Å": {"Sn–Sn": 3.94, "Au–Au": 3.97}, "lowest_mixture_of_other_formulas": [{"formula": "SnS", "space_group": "Pnma", "share_of_atoms": 0.5, "formation_energy_eV_per_atom": -0.488, "structure_is_from": "the Materials Project"}, {"formula": "AuSn", "space_group": "P6_3/mmc", "share_of_atoms": 0.25, "formation_energy_eV_per_atom": -0.13, "structure_is_from": "the Materials Project"}, {"formula": "SnSe", "space_group": "Pnma", "share_of_atoms": 0.25, "formation_energy_eV_per_atom": -0.455, "structure_is_from": "the Materials Project"}], "energy_above_that_mixture_meV_per_atom": 113}, "structure": {"cell": {"a": 7.132, "b": 3.973, "c": 7.193, "beta": 107.82}, "sites": [["Au", "1a", 0, 0, 0], ["Sn", "2m", 0.2376, 0, 0.7483], ["Sn", "2n", 0.2377, 0.5, 0.2473], ["Se", "1e", 0.5, 0.5, 0], ["S", "1f", 0, 0.5, 0.5], ["S", "1g", 0.5, 0, 0.5]], "relaxed_in": "r²SCAN", "before_relaxation": {"source": "a calculated one from the Alexandria database", "space_group": "P2/m", "cell": {"a": 7.14, "b": 4.036, "c": 7.296, "beta": 108.48}, "sites": [["Au", "1a", 0, 0, 0], ["Sn", "2m", 0.2387, 0, 0.7457], ["Sn", "2n", 0.238, 0.5, 0.2505], ["Se", "1e", 0.5, 0.5, 0], ["S", "1f", 0, 0.5, 0.5], ["S", "1g", 0.5, 0, 0.5]]}}, "notes_on_the_results": {"notes": ["Through its 2 Se and 3 S, Sn1 shares edges with 8 Sn, and corners with 9 Sn (Sn–S/Se–Sn 87 to 180°). Through its 1 Se and 3 S, Sn2 shares edges with 5 Sn, and corners with 10 Sn (Sn–S/Se–Sn 85 to 180°). That count leaves out Au.", "No moments survive from a start with parallel spins."]}, "run_times": {"relaxation_and_ground_state": ["The learned potential PET-MAD, first guess at the structure, which DFT may not use (8 atoms): 12 s on 4 vCPUs (AMD EPYC).", "r²SCAN single point, 3 runs (8 atoms): from 7 s (54 k-points, spin-polarised) to 14 s (168 k-points, light settings) on 4 vCPUs, summing to 32 s.", "r²SCAN relaxation, 2 runs (8 atoms, 6 steps): 16 s (224 k-points) and 17 s (432 k-points) on 16 vCPUs (AMD EPYC).", "r²SCAN single point with band energies (8 atoms, 240 k-points, bands at 327 k-points): 11 s on 16 vCPUs (AMD EPYC).", "r²SCAN single point with density of states (8 atoms, 96 k-points, 768-point k-mesh for the density of states): 9 s on 16 vCPUs (AMD EPYC).", "r²SCAN+SOC single point with density of states (8 atoms, 96 k-points, 768-point k-mesh for the density of states): 43 s on 16 vCPUs (AMD EPYC).", "Together these used 29 vCPU-minutes."]}}